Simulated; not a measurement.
{"formula": "Sr3GeTe4", "space_group": "Pmn2_1", "property": "Bader charges", "method": {"name": "r²SCAN+rVV10, with Bader's analysis of the density", "program": "our DFT code", "known_error": "In our tests on over 100 crystals, our DFT code's and VASP's mean charges of an element differed by 0.01 e in the median, and by about 0.3 e at most, in perchlorates, where our DFT code's match a calculation with all the electrons."}, "notes": ["Sites are numbered by element in the order of the structure's list, and are given only where an element's atoms differ by 0.05 e or more.", "A Bader charge is not an oxidation state: in a salt it's usually smaller, and in an alloy it also counts how the atoms share the space.", "Our own script averages the atoms' charges, and gives any maximum of the density on a bond between two like atoms of a non-metal or metalloid to those atoms.", "The values leave out spin–orbit coupling.", "The remaining notes are on the crystal's structure and ground state.", "The gap in r²SCAN+rVV10 is typically 20 to 30% too narrow, by our tests.", "With spin–orbit coupling a gap in r²SCAN+rVV10 is usually too narrow, so it needn't be nearer the real one than the gap without."], "values": {"mean_charges_e": {"Sr": 1.48, "Ge": 0.49, "Te": -1.23}, "charges_of_unlike_sites_e": {"Te1": -1.12, "Te2": -1.12, "Te3": -1.34}, "mean_basin_volumes_Å3": {"Sr": 20.5, "Ge": 24.7, "Te": 49.8}}, "structure": {"cell": {"a": 13.083, "b": 6.605, "c": 6.606}, "sites": [["Sr", "2a", 0, 0.2464, 0], ["Sr", "4b", 0.25, 0.2482, 0.4972], ["Ge", "2a", 0, 0.7878, 0.5395], ["Te", "2a", 0, 0.2075, 0.5031], ["Te", "2a", 0, 0.7496, 0.9589], ["Te", "4b", 0.2405, 0.7488, 0.498]], "relaxed_in": "r²SCAN+rVV10", "starting_structure": "a calculated one from the Alexandria database"}, "ground_state": {"method": "r²SCAN+rVV10", "program": "our DFT code", "energy_above_hull_meV_per_atom": 57, "magnetic_order": "none"}, "run_times": {"this_property": ["Our DFT code, r²SCAN+rVV10 single point with Bader charges (16 atoms, 64 k-points): 72 s on 4 vCPUs (AMD EPYC)."]}}